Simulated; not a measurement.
{"formula": "FeNi4Cu2", "space_group": "C2/m", "property": "orbital make-up of the electronic states", "method": {"name": "r²SCAN, with Löwdin's projections of the states", "program": "our DFT code", "known_error": "In our tests on 61 crystals, our DFT code and VASP agreed within 0.05 eV on a centre and 1 point on a share nine times in ten, but another choice of orbitals often changes a share by 10 to 60% of itself, and typically moves a centre by 0.1 eV, or by 0.3 for an early metal's d and 0.7 for a metal's p."}, "notes": ["Our DFT code projects the states on free atoms' orbitals, made orthogonal by Löwdin's method, and our own script averages over energy, so counts and shares are approximate.", "A shell's centre is the mean energy of the middle 80% of its filled states, over all its element's atoms, and its marks are the means around their 10% and 90% points. Its count includes its share of the bonds, so a formally empty shell has one too.", "Energies are from the Fermi level, and states are counted down to −12 eV. A shell may have gaps between its marks, so its centre is a mean and needn't be a level. Weight in a distant band can pull a mark far out, and the centre too.", "Densities of states are of both spins, and are converged to about 5%, except beside narrow peaks and in dips. Those at the Fermi level are averaged over about 0.1 eV, so beside a steep edge they take in its tail.", "The rest of the states lies in shells that aren't named, such as most elements' outer s, or in no orbital, as between the atoms. Most metals' empty p shells aren't projected on, so their neighbours' counts and shares take in part of that weight.", "The remaining notes are on the crystal's structure and ground state.", "r²SCAN puts the magnetic metals Cr, Fe and Co too low in energy beside many of their compounds, so one that has been made can seem unstable, most of all where that element is among its competing phases.", "r²SCAN can give a metal moments that are too large, or that the real one lacks, and can choose the wrong order."], "values": {"filled_shells": {"Fe 3d": {"electrons_per_atom": 6.6, "centre_eV": -3.44, "lower_mark_eV": -5.2, "upper_mark_eV": -1.1}, "Ni 3d": {"electrons_per_atom": 8.9, "centre_eV": -2.06, "lower_mark_eV": -4.1, "upper_mark_eV": -0.7}, "Cu 3d": {"electrons_per_atom": 9.7, "centre_eV": -3.14, "lower_mark_eV": -4.6, "upper_mark_eV": -1.5}}, "states_at_the_fermi_level_per_eV_per_atom": 0.86, "mean_states_per_eV_per_atom_in_ranges_from_the_fermi_level": {"−1.5 to 0 eV": 1.63, "−0.3 to 0 eV": 0.99, "0 to 0.3 eV": 0.75, "0 to 1.5 eV": 0.64}, "shares_at_the_fermi_level_percent": {"Ni 3d": 67, "Fe 3d": 11, "Cu 3d": 7, "the rest": 15}, "states_at_the_fermi_level_per_eV_per_atom_of_its_element": {"Fe 3d": 0.68, "Ni 3d": 1.0, "Cu 3d": 0.21}}, "structure": {"cell": {"a": 7.935, "b": 3.474, "c": 5.614, "beta": 98.01}, "sites": [["Fe", "2a", 0, 0, 0], ["Ni", "4i", 0.2855, 0, 0.8637], ["Ni", "4i", 0.4309, 0, 0.2852], ["Cu", "4i", 0.1448, 0, 0.4304]], "relaxed_in": "r²SCAN", "starting_structure": "a calculated one from the Alexandria database"}, "ground_state": {"method": "r²SCAN", "program": "our DFT code", "energy_above_hull_meV_per_atom": 82, "magnetic_order": "ferromagnetic"}, "notes_on_the_results": {"notes": ["Within 1.5 eV of the Fermi level the density of states, per eV and atom and averaged over about 0.1 eV, is highest (2.80) at −1.05 eV. Within 1.5 eV of the Fermi level it is lowest (0.42) at +0.70 eV."]}, "run_times": {"this_property": ["Our DFT code, r²SCAN single point with density of states (7 atoms, 847 k-points, 5,292-point k-mesh for the density of states, spin-polarised): 94 s on 16 vCPUs (AMD EPYC)."]}}